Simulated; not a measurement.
{"material": "amorphous Ti₀.₆Sr₀.₄O₁.₆ on GaN", "family": "amorphous insulators on GaN and silicon carbide", "design": {"channel": "GaN", "host": "Ti", "guest": "Sr", "share": 0.4, "nitrogen": 0}, "what": "band alignment of amorphous Ti₀.₆Sr₀.₄O₁.₆ on GaN(0001)", "method": "The line-up is the mean of 10 stacks in r²SCAN, and the insulator's edges are the median of 6 vibrating cells in dielectric-dependent PBE0. All were quenched with the learned potential PET-MAD. The channel's edges are HSE06's, with spin–orbit coupling. The code is our DFT code, but for the channel's lattice and spin–orbit shift and the permittivity, which are VASP's. The interfaces are abrupt, with no interlayer. A stack has a gap if r²SCAN gives it over 0.3 eV at its one k-point. The others are averaged in, and the barriers are unsound if they are the majority. The optical permittivity is from r²SCAN in VASP.", "check_against_measurements": {"summary": "Barriers for holes were compared with 18 photoemission values from three groups, mostly of simple oxides on GaN. A change of insulator within one group's values was 0.63 eV off, against 1.03 eV for predicting no change, but among the metal oxides alone it was hardly better than predicting no change. Barriers for electrons failed the same check (1.6 eV off, no better than no change), and oxynitrides, the interface's own dipole and the other properties are unchecked.", "properties": {"barrier for holes": {"bar": "missed, with an error in a change of 0.63 eV, where 0.5 was allowed and predicting no change gives 1.03", "least_change_taken_as_resolved": "0.65 eV"}}, "failed": {"barrier for electrons": "an error in a change of 1.63 eV, against a bar of 0.50 and 1.60 for predicting no change"}}, "known_limit": "Against 12 measured cases on GaN and SiC, ten of this method's conduction edges were within about 0.8 eV, as often high as low. MgO's was about 3 eV too low, and that of an oxide of Al and Ti 1.5 eV too high. So a change in the barrier for electrons between insulators was no better than predicting none.", "caveats": ["By our own rule, a cell is partly crystallised if its cations' strongest Bragg peak is over half a perfect crystal's. Glassy ones have 0.15 to 0.4 of it, and some lie between.", "The hybrid's gaps of these glasses can miss those of real films by about 2 eV either way. Silica's is 9.9 eV against a measured 8.9 (Afanas'ev and Stesmans, 2000), and MgO's barriers on GaN are 2.3 eV for holes and 0.1 for electrons, against a measured 1.2 and 2.8 (Supardan and colleagues, 2019)."], "against_photoemission": "This very pair wasn't compared. In the check's TiO₂ on GaN, the insulator's conduction edge over the channel's valence edge is 0.53 eV above one group's measured value, and the barrier for holes is 0.34 eV above one group's measured value. This design may miss by another amount.", "percent_of_stacks_with_a_gap": 100.0, "channel_gap_ev": 3.154, "values": {"electron_barrier_ev": 1.434, "hole_barrier_ev": 1.028, "insulator_gap_ev": 5.615, "density_g_cm3": 3.803, "optical_permittivity": 3.716}, "standard_errors_of_sampling": {"electron_barrier_ev": 0.11, "hole_barrier_ev": 0.096, "insulator_gap_ev": 0.134, "density_g_cm3": 0.035, "optical_permittivity": 0.042}, "partly_crystallised_but_counted_with_the_rest": {"stacks": "0 of 10", "cells_of_the_glass": "0 of 6"}, "definitions": "The barrier for holes is the channel's valence edge less the insulator's, and that for electrons is the insulator's conduction edge less the channel's. By our own rule, the glass's valence edge passes over one filled level for every 20 anions, which in oxides usually puts it 0.2 to 0.7 eV under the highest, and with nitrogen can put it further. Its conduction edge passes over up to as many empty levels that are spread over fewer than ten atoms.", "run_times": ["r²SCAN and HSE06 on the channel's crystal in our DFT code (4 atoms): 11 s on 16 vCPUs (Intel Xeon).", "melt, quench and vibrations of the glass with PET-MAD, 6 runs (104 atoms): 2,027 to 2,237 s each on 4 vCPUs (AMD EPYC).", "r²SCAN relaxation of the glass in our DFT code, 6 runs (104 atoms): 113 to 345 s each on 16 vCPUs (AMD EPYC).", "levels of the glass in our DFT code, once with HSE06 and twice with dielectric-dependent PBE0, 6 runs (104 atoms): 245 to 674 s each on 16 vCPUs (AMD EPYC, Intel Xeon).", "melt and quench of the insulator on the channel with PET-MAD, 10 runs (281 atoms): 1,000 to 1,819 s each on 16 vCPUs (AMD EPYC).", "r²SCAN relaxation of the stack in our DFT code, 10 runs (371 atoms): 382 to 2,041 s each on 16 vCPUs (AMD EPYC, Intel Xeon)."]}